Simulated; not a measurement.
{"formula": "Eu2MnSi2O7", "space_group": "P-42_1m", "property": "a calculation that gave no result", "of": {"calculation": "magnetocrystalline anisotropy", "settings": {"functional": "r2SCAN", "self-consistent": true}}, "method": {"name": "magnetocrystalline anisotropy, for the crystal as relaxed in r²SCAN+U (U = 1.7 eV on Mn)", "program": "dft"}, "notes": ["The remaining notes are on the crystal's structure and ground state.", "r²SCAN can make the volume of a compound of divalent Eu 5% too small.", "r²SCAN puts europium's filled 4f states too high, so the real gap may be much wider than r²SCAN's.", "r²SCAN+U can choose the wrong magnetic order, or give one to a crystal that really has none."], "caution": "The crystal's structure or ground state is in some doubt; see the notes after the results.", "structure": {"cell": {"a": 8.128, "c": 5.141}, "sites": [["Eu", "4e", 0.1656, 0.6656, 0.4934], ["Mn", "2a", 0, 0, 0], ["Si", "4e", 0.3628, 0.8628, 0.0611], ["O", "2c", 0, 0.5, 0.8363], ["O", "4e", 0.3589, 0.8589, 0.7495], ["O", "8f", 0.0784, 0.1958, 0.79]], "relaxed_in": "r²SCAN+U (U = 1.7 eV on Mn)", "starting_structure": "a measured one from the Crystallography Open Database"}, "ground_state": {"method": "r²SCAN+U", "program": "dft", "energy_above_hull_meV_per_atom": 0, "magnetic_order": "ferrimagnetic"}, "notes_on_the_results": {"notes": ["The anisotropy is not settled, since the spins' response to spin–orbit coupling comes out unstable. An unstable response may be the method's fault, or the calculated collinear order may be no minimum.", "The remaining notes are on the crystal's structure and ground state.", "The lowest calculated mixture of competing phases rests on the fitted energy of Mn, with which that metal's compounds are usually off by 0.1 eV for each of its atoms, and seldom by over 0.3. Alloys and other metal-rich compounds of Mn are left out in r²SCAN+U, and one of them might lower the mixture.", "Going by its formulas, the lowest mixture of competing phases holds more trivalent Eu than the crystal does. r²SCAN binds that ion too weakly, and so puts the crystal too low against that mixture."]}, "run_times": {"this_calculation": ["r²SCAN single point with force-theorem magnetic anisotropy, stopped by an error, 3 runs (24 atoms, 54 k-points, spin-polarised): 70 s to 1.8 min each on 16 vCPUs (AMD EPYC), summing to 4.3 min."]}}